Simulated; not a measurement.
{"title": "Cl• breaking the last Ge–Ge back bond of (*Ge)GeCl₃, on Ge(111), with one H on each top Ge atom", "sort": "a radical's attack on the last back bond", "process": "chemical etching, by neutral molecules or atoms in a vacuum, with no ions, light or solvent", "equation": "(*Ge)GeCl₃ + Cl(g) → *Ge• + GeCl₄(g)", "notation": "A star marks an atom that is bound to the rest of the solid, a dot a dangling bond, and (g) one molecule or atom in the gas.", "surface": "Ge(111), with one H on each top Ge atom. In place of one H, a further Ge atom with Cl, Cl and Cl was bound to the surface.", "molecules": ["Cl, chlorine atom"], "series": [{"series": "A radical breaks one of a surface atom's bonds (the surface: Ge(111), with one H on each top Ge atom; the site: 1; the bond: to *Ge (a back bond); the atom's end groups: Cl₃; the atom's bonds to the solid: 1; the atom that the radical attacks: the reacting one; the added atom: Ge)", "what_changes": "the etchant", "here": "Cl"}, {"series": "A radical breaks one of a surface atom's bonds (the etchant: X; the surface: Ge(111), with one H on each top Ge atom; the site: 1; the bond: to *Ge (a back bond); the atom's end groups: X₃; the atom's bonds to the solid: 1; the atom that the radical attacks: the reacting one; the added atom: Ge)", "what_changes": "the halogen X", "here": "Cl"}], "method": {"slab": "The slab was cut from the bulk crystal, with 3 bilayers and an H-capped back. The lowest bilayer and its H are held. For this record DFT relaxed all but the 27 held atoms of the slab's 75 (Ge₅₅H₁₇Cl₃), in a periodic cell of 12.00 by 12.00 Å at 120° (1.25 nm²) that is 27.5 Å high.", "dft": "Plane-wave PAW DFT, with a cutoff of 510 eV (around which the plane waves fade out), a 2×2 mesh of k-points shifted from Γ by 0.5 and 0.5 of a step, Gaussian smearing of 0.01 eV and a dipole correction. Each gas is one molecule in a box, at the same cutoff. Structures were converged on r²SCAN+rVV10's own forces, to 0.03 eV/Å unless a doubt says otherwise, by our optimiser, in which a learned potential only chooses the next point. Each energy is then a single point with a search for lower electronic states, magnetic ones included. The values in HSE06-D3(BJ), rev-vdW-DF2 and RPBE are such single points on r²SCAN+rVV10's structures, and not those methods' own minima or saddles. RPBE has no dispersion term, so can put a state that dispersion binds, as it does a large adsorbed molecule, far too high.", "search": "Paths were searched with the potential PET-MAD (PET-MAD-S 1.6, learned from r²SCAN without spin), with D3(BJ) added. From 1 choice of reacting atoms it relaxed 80 poses with the bonds half made, tried to climb from 1 of them to saddles, and drove the bonds from 10 other starts, and found 10 paths, repeats included. 3 of the lowest paths were then tried in DFT. The record gives one that runs downhill from the gas if there is one, and otherwise the lowest, preferring those without side reactions. Each saddle has a negative curvature in DFT, and was followed down on both sides. A lower path, or another reaction altogether, may exist. Any barrier between the gas and the path's start wasn't searched for in DFT. Beside those counts, a second search from 21 new starts, with another learned potential, offered DFT two further paths. The path that is given came from it. Paths that begin after some other reaction were refused. The lowest product was also sought by a second search, from new starts. In a further try DFT led the etchant to the bond along 5 open lines, which PET-MAD had helped to choose. On a line, one of the etchant's atoms was held near points 0.2 Å apart while the rest relaxed roughly, and was then let go. Saddles were sought freely from the humps of any line that ended as asked. Of 5 starts, 5 gave the step's new bonds with no other change, and none took the etchant to another atom or bond. That gave no whole path that could be used.", "zero_point_terms": "They are harmonic, from the vibrations of 9 atoms at and around the reacting bonds, with all the others held.", "warnings": "The optimiser's points go through the program's interface for dynamics, which can warn of a trajectory's energy whenever the search jumps to an unrelated structure. A real change of electronic state at a given structure shows against its single point, and is then listed as a doubt."}, "known_errors": ["For five abstractions of H from silanes and germane by H or Br atoms in the gas, whose measured activation energies are 0.03 to 0.22 eV, r²SCAN+rVV10 and HSE06-D3(BJ) gave no barrier, and CCSD(T) on r²SCAN+rVV10's paths was 67% too low, so all missed our mark. The highest step of one atom's removal didn't predict the measured activation energies of eight whole etches of Si and SiO₂, and missed our mark. Three of those, all by halogens or their atoms, had a stage for which no path to a stable product was found, and the other five were off by 0.8 eV on average (about 80%).", "In a random 44 steps with a whole barrier, a harder search from another seed moved that by a mean 0.04 eV (3%), and lowered no highest saddle by over 0.05 eV, but in two it found only a barrier 0.3 or 0.5 eV (5 or 48%) higher. Of eight with a partial or stray path, it lowered one by 1.05 eV (75% of those barriers' mean). Of 11 with no barrier, it gave a saddle in one. ", "Energies are electronic ones, extrapolated to no smearing, with no zero-point, thermal or entropy terms and no spin–orbit coupling. They hold for this slab and coverage, and the slab's size wasn't varied for this case.", "A radical's barrier depends on the side from which it comes, and even a harder search can miss the best side. "], "doubts": ["Semilocal DFT spreads an unpaired electron too widely, which usually lowers a radical's barriers, and can remove them.", "Spin–orbit coupling is left out. It lowers a free halogen atom more than a bound one, so energies from the gas are too low, slightly for Cl and most for I.", "Some of these results are doubtful; see the notes after them."], "reacting_bonds": {"mechanism_searched": "The radical binds to the reacting Ge atom, and the bond parts. An attack on the bond's other atom is another step.", "site_and_mechanism": "directly", "bonds_to_form": ["Ge72–Cl76"], "bonds_to_break": ["Ge72–Ge46"]}, "outcome": "One saddle was found on the path. The step's largest rise is from the path's start to the products apart. ", "values": [{"quantity": "barrier, for a later part of the step"}, {"quantity": "saddle's energy from the gas, for a later part of the step"}, {"quantity": "reverse barrier, for a part of the step"}, {"quantity": "largest rise", "definition": "Each method's own largest rise from one state to a later one, between the reactants and the products, among the states that it calculated. In r²SCAN+rVV10 it's from the path's start to the products apart.", "eV": {"r²SCAN+rVV10": 0.44, "HSE06-D3(BJ)": 0.65, "rev-vdW-DF2": 0.31, "RPBE": 0.0}, "agreement": "The slab's 3 methods with dispersion span 0.34 eV, or 77% of r²SCAN+rVV10's value.", "zero_point_term_to_add_eV": {"r²SCAN+rVV10": -0.01}}, {"quantity": "reaction energy", "definition": "The energy of the products apart less that of the reactants apart. It's negative where the step releases energy. The surface after was relaxed from this path's end, and may not be in its lowest form.", "eV": {"r²SCAN+rVV10": -0.99, "HSE06-D3(BJ)": -0.5, "rev-vdW-DF2": -1.33, "RPBE": -1.88}, "agreement": "The slab's 3 methods with dispersion agree on the sign, and span 0.83 eV, or 84% of r²SCAN+rVV10's value. RPBE, without dispersion, has the same sign as r²SCAN+rVV10.", "zero_point_term_to_add_eV": {"r²SCAN+rVV10": 0.01}}, {"quantity": "reaction energy to the lowest product found", "definition": "The same equation's energy, to the lowest product of a separate search over sites and conformers, which a learned potential proposed and DFT relaxed. No path to that product was calculated. This case's series take this value. Its route or site: directly. In it Ge46 is bonded to Ge40, Ge39 and Ge37. r²SCAN+rVV10 chose that product, and in rev-vdW-DF2 and RPBE the record's other one is lower.", "eV": {"r²SCAN+rVV10": -1.04, "HSE06-D3(BJ)": -0.74, "rev-vdW-DF2": -1.04, "RPBE": -1.6}, "agreement": "The slab's 3 methods with dispersion agree on the sign, and span 0.30 eV, or 29% of r²SCAN+rVV10's value. RPBE, without dispersion, has the same sign as r²SCAN+rVV10."}, {"quantity": "reaction energy before anything leaves", "definition": "The energy of the path's end less that of the reactants apart.", "eV": {"r²SCAN+rVV10": -1.28, "HSE06-D3(BJ)": -0.97, "rev-vdW-DF2": -1.62, "RPBE": -1.7}, "agreement": "The slab's 3 methods with dispersion agree on the sign, and span 0.65 eV, or 51% of r²SCAN+rVV10's value. RPBE, without dispersion, has the same sign as r²SCAN+rVV10.", "zero_point_term_to_add_eV": {"r²SCAN+rVV10": 0.02}}, {"quantity": "desorption energy of what leaves", "definition": "The energy of the products apart less that of the path's end. It includes the surface's relaxation afterwards, and no barrier to it was searched for.", "eV": {"r²SCAN+rVV10": 0.29, "HSE06-D3(BJ)": 0.46, "rev-vdW-DF2": 0.28, "RPBE": -0.18}, "agreement": "The slab's 3 methods with dispersion agree on the sign, and span 0.18 eV, or 62% of r²SCAN+rVV10's value. RPBE, without dispersion, has the opposite sign to r²SCAN+rVV10.", "zero_point_term_to_add_eV": {"r²SCAN+rVV10": -0.01}}], "notes": ["Where two minima follow each other on the path, the saddle between them wasn't located. They can differ in conformation or in bonding.", "In the potential, 10 of the 10 paths that were found reached the product with no saddle."], "states": {"about": "All of these are r²SCAN+rVV10's, unless a key names another method. An atom's number is its place in the cell, and a bonded neighbour is any atom within about 1.3 times the sum of the covalent radii, which at a saddle can be a mere contact. Energies count from the surface before the step, with any arriving gas far away. An imaginary wavenumber is from DFT's curvature along a direction that the optimiser's model gave, so its size is a lower limit. Bader's charges are left out where their basins were doubtful, and on a slab with covalent bonds between like atoms, where their signs can mislead. Löwdin's are on another scale, and are too positive by the electrons that their orbitals miss, as their mean shows. Atoms' moments are Hirshfeld's. A slab's gap and edges are those of the whole thin slab at its k-points, surface states and underside included, so they aren't the material's own. Those points omit Γ, so they can overstate even the slab's gap, and serve only to compare states. Where a molecule has no bound empty level, its LUMO is a state of its box. The dipole is the whole cell's, and is positive where its positive end is on top.", "in_order": [{"state": "the surface before the step", "is": "a minimum", "lengths_Å": {"Ge72–Ge46": 2.44}, "bonded_neighbours_Å": {"Ge46": "Ge72 2.44, Ge39 2.44, Ge40 2.44, Ge37 2.45", "Ge72": "Cl75 2.16, Cl74 2.16, Cl73 2.16, Ge46 2.44"}, "loewdin_charges_e": {"Ge46": 0.0, "Ge72": 0.78, "mean of all atoms": 0.03}, "gap_eV": {"r²SCAN+rVV10": 1.48, "HSE06-D3(BJ)": 1.83}, "band_edges_from_the_vacuum_eV": {"r²SCAN+rVV10": {"highest_filled": -5.34, "lowest_empty": -3.85}, "HSE06-D3(BJ)": {"highest_filled": -5.52, "lowest_empty": -3.69}}, "dipole_e_Å": -0.44}, {"state": "the arriving gas", "is": "an atom of Cl", "bonded_neighbours_Å": {"Cl76": "none"}, "loewdin_charges_e": {"Cl76": 0.01, "mean of all atoms": 0.01}, "moments_muB": {"molecule": 1.0, "Cl76": 1.0}}, {"state": "the path's start", "is": "a minimum", "energy_eV": -1.43, "lengths_Å": {"Ge72–Cl76": 2.3, "Ge72–Ge46": 2.46}, "bonded_neighbours_Å": {"Ge46": "Ge37 2.45, Ge40 2.46, Ge72 2.46, Ge39 2.46", "Ge72": "Cl73 2.16, Cl74 2.16, Cl76 2.30, Cl75 2.44, Ge46 2.46", "Cl76": "Ge72 2.30"}, "loewdin_charges_e": {"Ge46": 0.05, "Ge72": 0.81, "Cl76": -0.37, "mean of all atoms": 0.03}, "gap_eV": {"r²SCAN+rVV10": 0.0, "HSE06-D3(BJ)": 0.0}, "dipole_e_Å": -1.21}, {"state": "intermediate 1", "is": "a minimum", "energy_eV": -1.33, "lengths_Å": {"Ge72–Cl76": 2.25, "Ge72–Ge46": 2.55}}, {"state": "the saddle", "is": "a saddle", "energy_eV": -1.16, "lengths_Å": {"Ge72–Cl76": 2.15, "Ge72–Ge46": 3.1}, "angles_deg": {"Ge46–Ge72–Cl76": 80}, "imaginary_wavenumber_per_cm": 46, "bonded_neighbours_Å": {"Ge46": "Ge37 2.48, Ge40 2.50, Ge39 2.50", "Ge72": "Cl73 2.15, Cl74 2.15, Cl76 2.15, Cl75 2.15", "Cl76": "Ge72 2.15"}, "loewdin_charges_e": {"Ge46": -0.09, "Ge72": 0.97, "Cl76": -0.21, "mean of all atoms": 0.03}, "gap_eV": {"r²SCAN+rVV10": 0.0, "HSE06-D3(BJ)": 0.0}, "dipole_e_Å": -0.7}, {"state": "the path's end", "is": "a minimum", "energy_eV": -1.28, "lengths_Å": {"Ge72–Cl76": 2.12, "Ge72–Ge46": 3.94}, "bonded_neighbours_Å": {"Ge46": "Ge37 2.49, Ge40 2.51, Ge39 2.51", "Ge72": "Cl76 2.12, Cl75 2.12, Cl74 2.12, Cl73 2.12", "Cl76": "Ge72 2.12"}, "loewdin_charges_e": {"Ge46": -0.12, "Ge72": 1.05, "Cl76": -0.19, "mean of all atoms": 0.03}, "gap_eV": {"r²SCAN+rVV10": 0.0, "HSE06-D3(BJ)": 0.0}, "dipole_e_Å": -0.26}, {"state": "the surface after the step", "is": "a minimum", "bonded_neighbours_Å": {"Ge46": "Ge37 2.49, Ge40 2.52, Ge39 2.52"}, "loewdin_charges_e": {"Ge46": -0.1, "mean of all atoms": 0.03}, "gap_eV": {"r²SCAN+rVV10": 0.0, "HSE06-D3(BJ)": 0.0}, "dipole_e_Å": -0.22}, {"state": "the leaving gas", "is": "a molecule of GeCl₄", "lengths_Å": {"Ge72–Cl76": 2.11}, "bonded_neighbours_Å": {"Ge72": "Cl76 2.11, Cl74 2.11, Cl73 2.11, Cl75 2.11", "Cl76": "Ge72 2.11"}, "loewdin_charges_e": {"Ge72": 1.06, "Cl76": -0.19, "mean of all atoms": 0.06}, "homo_lumo_gap_eV": {"r²SCAN+rVV10": 5.29, "HSE06-D3(BJ)": 6.33}}]}, "structures": {"about": "Positions in Å of the reacting groups and the atoms that hold them, with the vacuum along +z. The minima and saddles are r²SCAN+rVV10's. The slab is periodic in its plane, so two bonded atoms may be printed a cell apart.", "the path's start": "Ge37 2.01 8.06 14.13; Ge39 4.00 4.62 14.13; Ge40 6.02 8.08 14.14; Ge46 4.01 6.93 14.98; Ge72 4.02 6.93 17.45; Cl73 4.79 5.24 18.56; Cl74 2.93 8.44 18.56; Cl75 1.93 5.72 17.12; Cl76 6.01 8.09 17.60", "the saddle": "Ge37 2.11 8.02 14.12; Ge39 4.02 4.72 14.12; Ge40 5.92 8.02 14.12; Ge46 4.00 6.93 15.29; Ge72 3.99 6.90 18.39; Cl73 3.98 6.86 20.54; Cl74 4.01 9.02 18.04; Cl75 2.15 5.86 17.98; Cl76 5.83 5.84 18.00", "the path's end": "Ge37 2.14 8.00 14.10; Ge39 4.02 4.75 14.10; Ge40 5.89 8.00 14.10; Ge46 4.00 6.93 15.35; Ge72 3.97 6.91 19.29; Cl73 3.95 6.90 21.41; Cl74 4.00 8.92 18.63; Cl75 2.23 5.92 18.60; Cl76 5.71 5.89 18.64"}, "notes_on_the_results": {"doubts": ["One of the potential's lowest adsorbed complexes reacted as DFT relaxed it, by this step or another, so there may be a way with no barrier.", "In the path's start, intermediate 1, the saddle, the path's end and the surface after the step the total moment doesn't fit the number of electrons, since levels are partly filled over the k-points. That is no true spin state of one reacting site."]}, "run_times": ["relaxations with the learned potential PET-MAD and D3(BJ) (75 atoms): 39 s on 8 vCPUs (Intel Xeon).", "r²SCAN+rVV10 relaxation, with the learned potential PET-MAD choosing the steps, 7 runs (71 to 76 atoms): 50 to 3,760 s each on 16 vCPUs (AMD EPYC, Intel Xeon).", "r²SCAN+rVV10 single point, with a search for lower electronic states, 11 runs (71 to 76 atoms): 88 to 573 s each on 16 vCPUs (AMD EPYC, AMD EPYC 9755, Intel Xeon).", "search for the step's paths with the learned potential PET-MAD and D3(BJ) (76 atoms): 270 s on 16 vCPUs (AMD EPYC).", "starts for a second search with the learned potential PET-MAD and D3(BJ) (76 atoms): 125 s on 8 vCPUs (AMD EPYC).", "searches for saddles and their ends with a learned potential, and not DFT (76 atoms): 34 s on one shared H100.", "single points on a second search's paths with the learned potential PET-MAD and D3(BJ) (76 atoms): 69 s on 4 vCPUs (AMD EPYC).", "r²SCAN+rVV10 relaxation of a molecule in the DFT code, with the learned potential PET-MAD choosing the steps, 3 runs (1 to 5 atoms): 12 to 75 s each on 8 vCPUs (AMD EPYC).", "r²SCAN+rVV10 single point of a molecule in the DFT code, with a search for lower electronic states, 3 runs (1 to 5 atoms): 15 to 127 s each on 8 vCPUs (AMD EPYC).", "r²SCAN+rVV10 search for saddles and their ends in the DFT code, with the learned potential PET-MAD choosing the steps, 2 runs (76 atoms): 11,642 to 17,880 s each on 16 vCPUs (AMD EPYC, Intel Xeon 6975P-C).", "search for the lowest product with the learned potential PET-MAD and D3(BJ) (76 atoms): 91 s on 16 vCPUs (AMD EPYC).", "first guesses at the step's saddles with the learned potential PET-MAD and D3(BJ) (76 atoms): 86 s on 16 vCPUs (Intel Xeon).", "relaxations with a learned potential, and not DFT (71 atoms): 4 s on one shared H100.", "checks of the proposed structures with the learned potential PET-MAD and D3(BJ) (76 atoms): 29 s on 8 vCPUs (Intel Xeon).", "rev-vdW-DF2 single point, with a search for lower electronic states, 2 runs (71 to 75 atoms): 212 to 279 s each on 16 vCPUs (Intel Xeon).", "RPBE single point, with a search for lower electronic states, 2 runs (71 to 75 atoms): 97 to 166 s each on 16 vCPUs (Intel Xeon).", "HSE06-D3(BJ) single point, with a search for lower electronic states, 2 runs (71 to 75 atoms): 22 s each on one H100.", "rev-vdW-DF2 single point of a molecule in the DFT code, with a search for lower electronic states, 2 runs (1 to 5 atoms): 17 to 102 s each on 8 vCPUs (AMD EPYC).", "RPBE single point of a molecule in the DFT code, with a search for lower electronic states, 2 runs (1 to 5 atoms): 11 to 35 s each on 8 vCPUs (AMD EPYC).", "HSE06-D3(BJ) single point of a molecule in the DFT code, with a search for lower electronic states, 2 runs (1 to 5 atoms): 23 to 33 s each on 8 vCPUs (AMD EPYC).", "rev-vdW-DF2 single points on 4 structures in the DFT code, with a search for lower electronic states (76 atoms): 924 s on 16 vCPUs (Intel Xeon).", "RPBE single points on 4 structures in the DFT code, with a search for lower electronic states (76 atoms): 457 s on 16 vCPUs (Intel Xeon).", "HSE06-D3(BJ) single points on 4 structures in the DFT code, with a search for lower electronic states (76 atoms): 92 s on one H100.", "r²SCAN+rVV10 force constants by finite differences in the DFT code, 5 runs (71 to 76 atoms): 616 to 2,351 s each on 16 vCPUs (AMD EPYC, Intel Xeon, Intel Xeon 6975P-C).", "r²SCAN+rVV10 force constants by finite differences in the DFT code, 2 runs (1 to 5 atoms): 80 to 89 s each on 8 vCPUs (AMD EPYC).", "search for open lines to the bond with the learned potential PET-MAD and D3(BJ) (76 atoms): 571 s on 16 vCPUs (AMD EPYC).", "r²SCAN+rVV10 search for a direct attack in the DFT code, with the learned potential PET-MAD choosing the steps, 5 runs (76 atoms): 2,879 to 7,616 s each on 16 vCPUs (AMD EPYC, Intel Xeon 6975P-C, Intel Xeon Platinum 8488C)."]}